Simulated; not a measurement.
{"formula": "Cu2Ga2TeS3", "space_group": "C2", "property": "point defect", "of": {"defect": "S vacancy", "site": ["S", "4c", 0.25, 0.2769, 0.746]}, "method": {"name": "DD-RSH-CAM supercell at one k-point, with the atoms held where r²SCAN left them after a search in PBEsol, and corrected for its size", "program": "VASP 6.6.1, with our DFT code for the band gap and the permittivities, our DFT code for the step to the valence-band top, and pydefect 0.10.1 for the correction", "known_error": "Seven anion vacancies' levels were 0.2 eV from measured ones on average. Any check of this hybrid's levels against measurement, here or in the notes, used r²SCAN's step from the supercell's highest filled level to the valence-band top. None was repeated with the hybrid's own step, which is used here. That step is calculated in our DFT code, and is taken to be the same in VASP."}, "notes": ["Only the nearest neighbours are listed, so longer bonds may be left out.", "The remaining notes are on the crystal's structure and ground state.", "r²SCAN puts Cu's and Ag's filled d levels too high, so such a compound's gap is typically 0.6 to 1.1 eV too narrow, and can close."], "caution": "Some of these results are doubtful; see the notes after them.", "structure": {"cell": {"a": 12.141, "b": 5.484, "c": 5.513, "beta": 116.31}, "sites": [["Cu", "4c", 0.1382, 0, 0.8629], ["Ga", "4c", 0.1301, 0.5417, 0.3961], ["Te", "2a", 0, 0.2593, 0], ["S", "2b", 0, 0.78, 0.5], ["S", "4c", 0.25, 0.2769, 0.746]], "relaxed_in": "r²SCAN", "starting_structure": "a calculated one from the Open Quantum Materials Database"}, "values": {"host_band_gap_eV": 2.23, "stable_charges": [0, -2], "further_charges_may_be_stable": true, "transition_levels": [{"charges": "0/-2", "above_valence_band_eV": null, "below_conduction_band_eV": null}]}, "ground_state": {"method": "r²SCAN", "program": "our DFT code", "energy_above_hull_meV_per_atom": 42, "magnetic_order": "none"}, "notes_on_the_results": {"notes": ["Charges from +2 to −2 were calculated, in a supercell of 48 atoms whose images lie 10.3 Å apart. There, at one mean-value k-point, away from Γ, VASP relaxed 14 defect structures with PBEsol, and then, with r²SCAN, the best at each charge that the defect held. A relaxation stops, often at its first step in the second functional, once it is predicted to gain under 4 meV more in the first or 8 meV in the second, and that gain is counted. One that runs out of steps may have up to 50 meV left. The size correction (after Kumagai and Oba) uses a static permittivity of 10.7 to 11.6 by axis. Of two sites it is on the one that is lowest at a charge of +2, by 0.00 eV in PBEsol. Its other charges were started only there, and on another site its levels may differ.", "VASP then ran DD-RSH-CAM on three of the defect's structures and on the perfect cell, with the atoms held. Those are the states that were stable in r²SCAN or might become so, and the hybrid hasn't tested any other charge. The valence-band top is the perfect cell's highest level, moved by DD-RSH-CAM's own step from its k-point to the true top, and the gap of 2.2 eV is DD-RSH-CAM's by our DFT code. These values leave out spin–orbit coupling, which narrows the ground state's gap by 0.02 eV. The step from the perfect cell's highest filled level to the valence-band top is 0.12 eV, by two DD-RSH-CAM runs in our DFT code on r²SCAN's structures: the perfect supercell at its one k-point, and the crystal's own cell on a k-mesh. Having only one k-point shifts that level, usually downwards through the exact exchange, and counting the step from it cancels that error. DD-RSH-CAM's share of exact exchange falls from 100% at short range to 12% at long range, which is the inverse of the crystal's electronic permittivity, and is half way between at 0.4 Å. In our tests DD-RSH-CAM gives Cu₂O its measured gap, but makes those of CuCl, CuBr and CuI 0.5 to 0.8 eV too wide.", "As the Fermi level rises through the gap, the defect's charge seems to go from 0 to −2. No positive state was found to be stable in the gap.", "At a charge of 0, its 2 nearest Cu (at first 2.32 Å away) move about 0.65 Å outwards, and its 2 nearest Ga (at first 2.33 Å away) move about 0.4 Å inwards. At a charge of −2, one Cu atom nearby moves 1.6 Å towards the site, and then has 2 Ga at 2.40 Å, 1 Cu at 2.46 Å and 1 Te at 2.72 Å, while one other Cu atom moves 1.2 Å.", "At a charge of −1, DD-RSH-CAM leaves a force of 0.7 eV/Å, net of any in the perfect cell, on an atom of a localised state that misses being stable by 0.11 eV, so that state might gain up to some tenths of an eV by relaxing.", "The study in r²SCAN has these doubts, which the hybrid hasn't tested. A separate search, for the crystal's doping limits, found this defect lower, with a formation energy at the valence-band top of 1.05 eV at a charge of +2, 2.52 eV at −1 and 3.74 eV at −2, though perhaps on another site. So a stable charge or a level may be missing or wrong here.", "At some charges this defect may have a lower structure than the one that is described here, on this site or another. So the values that this is likeliest to change aren't given, and the others are for the structures that were found."]}, "run_times": {"this_property": ["Our DFT code, r²SCAN DFPT permittivity and Born charges with their ground state (8 atoms, 128 k-points, 432-point k-mesh for the density and further k-points of its own for the field's response): 2.0 min on 16 vCPUs (AMD EPYC).", "Our DFT code, RPA@r²SCAN dielectric matrix at one q-point with its ground state (8 atoms, 4 k-points, 686 empty bands, 150 eV screening cutoff): 11 s on 16 vCPUs (AMD EPYC).", "Our DFT code, DD-RSH-CAM single point (8 atoms, 5×5×5 k-mesh): 2.2 min on 16 vCPUs (AMD EPYC).", "Our DFT code, DD-RSH-CAM's screened stand-in single point with band energies (8 atoms, 5×5×5 k-mesh, bands at 3 k-points): 2.5 min on 16 vCPUs (AMD EPYC).", "Our DFT code, r²SCAN single point (8 atoms, 60 k-points): 8 s on 4 vCPUs (AMD EPYC).", "Our DFT code, HSE06 single point with band energies (8 atoms, 5×5×5 k-mesh, bands at 3 k-points): 2.5 min on 16 vCPUs (AMD EPYC).", "Our DFT code, r²SCAN single point with band energies (8 atoms, 128 k-points, bands at 4 k-points): 13 s on 4 vCPUs (AMD EPYC).", "Our DFT code, r²SCAN DFPT Γ-point phonons, permittivity and Born charges with their ground state (8 atoms, 128 k-points, 432-point k-mesh for the density and further k-points of its own for the field's response): 2.4 min on 16 vCPUs (AMD EPYC).", "pydefect, finite-size charge corrections, 14 runs: 2 to 3 s each on 4 vCPUs (AMD EPYC), summing to 32 s.", "Our DFT code, DD-RSH-CAM single point of the perfect supercell for the step to the valence-band top (48 atoms, 1 k-point): 32 s on 16 vCPUs (Intel Xeon).", "Our DFT code, DD-RSH-CAM single point with band edges for the step to the valence-band top (8 atoms, 125 k-points): 41 s on 16 vCPUs (Intel Xeon).", "Its runs, timed or not, include those on the perfect crystal, and the semilocal search for the defect's structures."]}}